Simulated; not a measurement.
{"formula": "Ca2GeP2", "space_group": "Cmc2_1", "property": "infrared spectrum", "method": {"name": "r²SCAN, from the harmonic vibrations at Γ and the Born charges", "program": "dft", "known_error": "In our tests of r²SCAN on 200 measured infrared and Raman lines of 41 crystals, half of the frequencies were within 1.6% and nine in ten within 7%, soft ones worst, but no intensity was compared with a measurement."}, "notes": ["By symmetry, the optical modes are 5A2, seen in Raman spectra alone; and 9A1 + 4B1 + 9B2, seen in both Raman and infrared spectra.", "Only a few kinds of bond are examined in naming a mode's motion, so it may also stretch others.", "The lines are at their harmonic, transverse frequencies. Stability away from Γ wasn't calculated. Intensities are areas, averaged over directions and for a mole of the formula as it's written. A relative one has the largest as 100, and is null where symmetry forbids the line. Brackets give the direction of the field that is absorbed. Only the main shares of the kinetic energy are given."], "caution": "Some of these results are doubtful; see the notes after them.", "values": {"infrared_active_lines": 22, "strongest_line_cm-1": 280, "its_intensity_km_per_mol": 440, "total_intensity_km_per_mol": 2684, "highest_polar_longitudinal_frequency_cm-1": 362, "lines": [{"frequency_cm-1": 61, "symmetry": "A2", "relative_intensity": null, "raman_active": true, "kinetic_energy": "Ge 44%, Ca 42%"}, {"frequency_cm-1": 79, "symmetry": "B2 (∥ b)", "relative_intensity": 2, "raman_active": true, "kinetic_energy": "Ge 56%, P 30%"}, {"frequency_cm-1": 101, "symmetry": "A1 (∥ c)", "relative_intensity": 1, "raman_active": true, "kinetic_energy": "Ge 46%, P 33%, Ca 21%"}, {"frequency_cm-1": 110, "symmetry": "A1 (∥ c)", "relative_intensity": 1, "raman_active": true, "kinetic_energy": "Ca 86%"}, {"frequency_cm-1": 117, "symmetry": "B1 (∥ a)", "relative_intensity": 19, "raman_active": true, "kinetic_energy": "Ca 70%, P 19%"}, {"frequency_cm-1": 122, "symmetry": "A2", "relative_intensity": null, "raman_active": true, "kinetic_energy": "Ca 61%, P 23%, Ge 16%"}, {"frequency_cm-1": 133, "symmetry": "B2 (∥ b)", "relative_intensity": 19, "raman_active": true, "kinetic_energy": "Ca 60%, P 29%"}, {"frequency_cm-1": 138, "symmetry": "A2", "relative_intensity": null, "raman_active": true, "kinetic_energy": "Ca 73%, Ge 15%"}, {"frequency_cm-1": 143, "symmetry": "A1 (∥ c)", "relative_intensity": 0, "raman_active": true, "kinetic_energy": "Ca 91%"}, {"frequency_cm-1": 145, "symmetry": "B1 (∥ a)", "relative_intensity": 0, "raman_active": true, "kinetic_energy": "Ca 59%, Ge 32%"}, {"frequency_cm-1": 158, "symmetry": "A1 (∥ c)", "relative_intensity": 0, "raman_active": true, "kinetic_energy": "P 42%, Ge 35%, Ca 23%"}, {"frequency_cm-1": 171, "symmetry": "B2 (∥ b)", "relative_intensity": 22, "raman_active": true, "kinetic_energy": "Ca 59%, Ge 30%"}, {"frequency_cm-1": 176, "symmetry": "A1 (∥ c)", "relative_intensity": 87, "raman_active": true, "kinetic_energy": "Ca 48%, P 46%"}, {"frequency_cm-1": 183, "symmetry": "B2 (∥ b)", "relative_intensity": 3, "raman_active": true, "kinetic_energy": "Ca 44%, P 44%"}, {"frequency_cm-1": 199, "symmetry": "B2 (∥ b)", "relative_intensity": 37, "raman_active": true, "kinetic_energy": "P 59%, Ca 40%"}, {"frequency_cm-1": 204, "symmetry": "A1 (∥ c)", "relative_intensity": 0, "raman_active": true, "kinetic_energy": "Ca 44%, Ge 31%, P 26%"}, {"frequency_cm-1": 221, "symmetry": "A2", "relative_intensity": null, "raman_active": true, "kinetic_energy": "P 75%, Ca 24%"}, {"frequency_cm-1": 226, "symmetry": "B1 (∥ a)", "relative_intensity": 95, "raman_active": true, "kinetic_energy": "P 71%, Ca 28%"}, {"frequency_cm-1": 234, "symmetry": "B2 (∥ b)", "relative_intensity": 45, "raman_active": true, "kinetic_energy": "Ca 61%, P 36%"}, {"frequency_cm-1": 236, "symmetry": "A1 (∥ c)", "relative_intensity": 22, "raman_active": true, "kinetic_energy": "P 51%, Ca 44%"}, {"frequency_cm-1": 265, "symmetry": "B2 (∥ b)", "relative_intensity": 6, "raman_active": true, "kinetic_energy": "Ca 75%, Ge 16%"}, {"frequency_cm-1": 279, "symmetry": "A2", "relative_intensity": null, "raman_active": true, "kinetic_energy": "P 75%, Ge 24%", "motion": "stretches Ge–P"}, {"frequency_cm-1": 280, "symmetry": "B1 (∥ a)", "relative_intensity": 100, "raman_active": true, "kinetic_energy": "P 72%, Ge 22%", "motion": "stretches Ge–P"}, {"frequency_cm-1": 314, "symmetry": "B2 (∥ b)", "relative_intensity": 56, "raman_active": true, "kinetic_energy": "P 69%, Ge 24%", "motion": "stretches Ge–P"}, {"frequency_cm-1": 315, "symmetry": "A1 (∥ c)", "relative_intensity": 8, "raman_active": true, "kinetic_energy": "P 86%", "motion": "stretches Ge–P"}, {"frequency_cm-1": 329, "symmetry": "B2 (∥ b)", "relative_intensity": 9, "raman_active": true, "kinetic_energy": "P 84%", "motion": "stretches Ge–P"}, {"frequency_cm-1": 333, "symmetry": "A1 (∥ c)", "relative_intensity": 77, "raman_active": true, "kinetic_energy": "P 76%, Ge 21%", "motion": "stretches Ge–P"}]}, "structure": {"cell": {"a": 3.809, "b": 19.024, "c": 6.204}, "sites": [["Ca", "4a", 0, 0.0357, 0], ["Ca", "4a", 0, 0.1952, 0.2978], ["Ge", "4a", 0, 0.3883, 0.1929], ["P", "4a", 0, 0.1872, 0.7817], ["P", "4a", 0, 0.4192, 0.8246]], "relaxed_in": "r²SCAN", "starting_structure": "a calculated one from the Alexandria database"}, "ground_state": {"method": "r²SCAN", "program": "dft", "energy_above_hull_meV_per_atom": 89, "magnetic_order": "none"}, "notes_on_the_results": {"notes": ["The second strongest line, at 226 cm⁻¹, is 95% as strong as the strongest, so a small error could make them change places.", "The Born charges, as means over directions and each element's atoms, are 2.48 for Ca, 0.88 for Ge and −2.92 for P. A line's dipole needn't follow from the mean Born charges, since their principal values run from 1.67 to 3.09 for Ca, from −0.31 to 1.74 for Ge and from −3.91 to −2.19 for P.", "In this method a strain lowers the structure's energy, so it is mechanically unstable, and these values are for it undistorted.", "The remaining notes are on the crystal's structure and ground state.", "Another structure of this formula, one built by analogy with a form of Ba₂GeP₂, in space group P2_1/c, lies 30 meV per atom below the crystal.", "In r²SCAN, a gap as narrow as this crystal's is often half the real one, or less."]}, "run_times": {"this_property": ["r²SCAN DFPT Γ-point phonons, permittivity and Born charges with their ground state (10 atoms, 135 k-points, 336-point k-mesh for the density and further k-points of its own for the field's response): 2.8 min on 16 vCPUs (Intel Xeon)."]}}